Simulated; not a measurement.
{"formula": "La3Se4", "space_group": "I-43d", "property": "sound speeds, the Debye temperature, and rough estimates of the thermal conductivity", "method": {"name": "Christoffel's equation for sound, starting from the crystal as relaxed in MS2", "program": "VASP 6.6.1", "run_in": "MS2", "by_quantity": ["Debye temperature, longitudinal speed of sound, transverse speed of sound: MS2, from the elastic constants"], "in_general": "The elastic constants, from strained cells in the ground state's own method, give the speeds and the Debye temperature. Cahill's model gives the conductivity of a glass, and Slack's formula a rough one for the crystal, with no scattering calculated and the anharmonicity guessed from Poisson's ratio. In our test on 51 measured crystals, with r²SCAN's elastic constants, Slack's was typically off by a factor of 2.6, either way. The ground state's own program gives the stresses. Our own scripts fit the elastic constants to them, and apply the published formulas."}, "caution": "Some of these results are doubtful; see the notes after them.", "values": {"longitudinal_sound_speed_of_a_polycrystal_in_km/s": 4.04, "shear_sound_speed_of_a_polycrystal_in_km/s": 2.04, "Debye_mean_of_the_sound_speeds_in_km/s": 2.29, "highest_sound_speed_in_any_direction_in_km/s": 4.05, "lowest_sound_speed_in_any_direction_in_km/s": 2.03, "acoustic_impedance_of_a_polycrystal_in_MRayl": 26.8, "Debye_temperature_from_the_elastic_constants_in_K": 229, "least_lattice_thermal_conductivity_at_300_K_by_Cahill's_model_in_W/(m_K)": 0.49, "lattice_thermal_conductivity_at_300_K_by_Slack's_formula_in_W/(m_K)": null}, "structure": {"cell": {"a": 9.023}, "sites": [["La", "12a", 0.375, 0, 0.25], ["Se", "16c", 0.0761, 0.0761, 0.0761]], "relaxed_in": "MS2", "starting_structure": "a measured one from the Crystallography Open Database"}, "notes_on_the_results": {"notes": ["Sound, from the elastic constants by VASP's MS2: in a polycrystal 4.04 km/s lengthwise and 2.04 in shear, from a bulk modulus of 71.2 GPa, a shear modulus of 27.6 GPa and a density of 6.62 g/cm³. Its acoustic impedance is 26.8 MRayl.", "The three waves' speeds in km/s are 4.03, 2.05 and 2.05 along a. Over all directions they range from 2.03 to 4.05.", "Debye temperature: 229 K, from a mean speed of 2.29 km/s, which is over the single crystal's directions and weights the slowest waves most.", "Cahill's model gives 0.49 W/(m K) at 300 K for the conductivity that its lattice would have as a glass, which is roughly the least that it could have.", "In MS2 it is a metal, whose electrons carry and scatter heat, so Slack's estimate is left out.", "A strain moves atoms by up to 0.08 Å, so a constant may depend on the strain's size."]}, "run_times": {"this_calculation": ["The learned potential PET-OMat, finite-difference Hessian to precondition DFT's relaxation, 3 runs (14 atoms): 8 to 10 s each on 4 vCPUs, summing to 27 s.", "VASP, MS2 relaxation in a fixed cell for the elastic constants, 2 runs (14 atoms, 8×8×8 k-mesh): 27 min (7 steps) and 74 min (13 steps) on 32 vCPUs (Intel Xeon).", "VASP, MS2 relaxation in a fixed cell for the elastic constants (14 atoms, 8×8×8 k-mesh, 2 steps): 12 min on 16 vCPUs (AMD EPYC).", "VASP, MS2 single point for the elastic constants (14 atoms, 8×8×8 k-mesh): 5.1 min on 16 vCPUs (AMD EPYC).", "Together these used 58 vCPU-hours."]}}